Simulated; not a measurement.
{"formula": "CdCON2H4Cl2", "space_group": "P-1", "property": "quasiparticle band gap", "method": {"name": "G₀W₀ from r²SCAN, without phonons or spin–orbit coupling, but for the values that name the coupling", "program": "dft", "known_error": "In our tests on 25 oxides such as SnO₂, CaO and LaAlO₃, G₀W₀ from r²SCAN missed 12 measured band gaps by 0.4 eV on average, either way, and lay 0.3 above 13 edges of absorption."}, "notes": ["For the gap with spin–orbit coupling, each band edge is moved as the coupling moves it in r²SCAN.", "Excitons absorb light below this gap: by some tens of meV in a covalent semiconductor, by up to several tenths of an eV in an oxide, and by 1 to 4 eV where molecular ions or separate groups, such as NO₂⁻ or VO₄³⁻, hold them.", "The DFT code gives the quasiparticle levels, and our own scripts extrapolate them in plane waves and k-points and interpolate them onto a denser mesh of k-points.", "Coordinates of k are in the reciprocal axes of the conventional cell."], "structure": {"cell": {"a": 3.739, "b": 8.072, "c": 9.648, "alpha": 76.63, "beta": 85.81, "gamma": 83.45}, "sites": [["Cd", "2i", 0.2633, 0.3823, 0.1828], ["C", "2i", 0.3221, 0.9713, 0.3135], ["O", "2i", 0.2145, 0.1228, 0.3245], ["N", "2i", 0.2288, 0.8386, 0.4151], ["N", "2i", 0.4802, 0.0613, 0.8011], ["H", "2i", 0.0828, 0.8579, 0.5041], ["H", "2i", 0.3343, 0.7182, 0.4134], ["H", "2i", 0.3727, 0.182, 0.801], ["H", "2i", 0.3698, 0.964, 0.8697], ["Cl", "2i", 0.19, 0.695, 0.9894], ["Cl", "2i", 0.2933, 0.5015, 0.6816]], "relaxed_in": "r²SCAN+rVV10", "starting_structure": "a measured one from the Crystallography Open Database"}, "values": {"band_gap_eV": 6.55, "gap_type": "indirect", "valence_top_at": "zone-boundary point k = (0.5, 0, 0)", "conduction_bottom_at": "Γ", "least_direct_gap_eV": 6.63, "least_direct_gap_at": "Γ", "numerical_error_eV": 0.07, "quasiparticle_weight_at_valence_top": 0.8, "quasiparticle_weight_at_conduction_bottom": 0.85, "gap_between_the_same_states_in_r²SCAN_eV": 4.33, "gap_between_the_same_states_with_bare_exchange_eV": 12.8, "band_gap_with_spin_orbit_eV": 6.55, "least_direct_gap_with_spin_orbit_eV": 6.63}, "ground_state": {"method": "r²SCAN+rVV10", "program": "dft", "energy_above_hull_meV_per_atom": 11, "band_gap_eV": 4.28, "magnetic_order": "none"}, "notes_on_the_results": {"notes": ["G₀W₀ starts from r²SCAN without rVV10, whose gap on this structure is 4.33 eV.", "On 24 k-points, with the screening and the empty bands cut off at 100 eV, G₀W₀'s gap is an unconverged 6.24 eV. Extrapolating the mesh, from 12 and 24 points, changes that by −0.01 eV. Extrapolating the basis, by runs with harder PAW files and cutoffs of up to 260 eV on a coarser mesh, and by a remainder that is fitted to higher cutoffs in small cells, changes it by +0.32 eV. The numerical error is about ±0.07 eV, mostly from the basis.", "Spin–orbit coupling changes r²SCAN's gap by under 0.02 eV."]}, "run_times": {"this_property": ["G₀W₀@r²SCAN quasiparticle energies with their ground state, 4 runs (22 atoms): from 22 s (12 k-points, 696 bands, 100 eV screening cutoff) to 1.8 min (4 k-points, 2,734 bands, 260 eV screening cutoff) on 16 vCPUs, summing to 3.2 min.", "G₀W₀@r²SCAN quasiparticle energies with their ground state, 2 runs (22 atoms, 4 k-points): 44 s (696 bands, 100 eV screening cutoff) and 49 s (745 bands, 105 eV screening cutoff) on 4 vCPUs (Intel Xeon).", "r²SCAN+rVV10 single point with band energies (22 atoms, 36 k-points, bands at 13 k-points): 10 s on 16 vCPUs (Intel Xeon).", "r²SCAN single point (22 atoms, 36 k-points): 17 s on 4 vCPUs (AMD EPYC).", "r²SCAN single point (22 atoms, 144 k-points): 12 s on 16 vCPUs (AMD EPYC).", "r²SCAN single point with band energies, 2 runs (22 atoms, 36 k-points): 7 s (bands at 29 k-points) and 14 s (bands at 131 k-points) on 16 vCPUs (AMD EPYC).", "r²SCAN+SOC single point with band energies (22 atoms, 36 k-points, with a search for the band edges over many further k-points): 24 s on 16 vCPUs (Intel Xeon).", "Together these used 77 vCPU-minutes."]}}